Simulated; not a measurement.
{"formula": "Ba2CaTe3", "space_group": "P-3m1", "property": "point defect", "of": {"defect": "Te vacancy", "site": ["Te", "2d", "1/3", "2/3", 0.8551]}, "method": {"name": "HSE06 supercell at one k-point, with the atoms held where r²SCAN+rVV10 left them after a search in PBEsol, and corrected for its size", "program": "VASP 6.6.1, with our DFT code for the band gap and the permittivities, and pydefect 0.10.1 for the correction", "known_error": "Seven anion vacancies' levels were 0.5 eV from measured ones on average."}, "notes": ["Charges from +2 to 0 were calculated, in a supercell of 48 atoms whose images lie 9.6 Å apart. There, at one mean-value k-point, away from Γ, VASP relaxed seven defect structures with PBEsol, and then, with r²SCAN+rVV10, the best at each charge that the defect held. A relaxation stops, often at its first step in the second functional, once it is predicted to gain under 4 meV more in the first or 8 meV in the second, and that gain is counted. One that runs out of steps may have up to 50 meV left. The size correction (after Kumagai and Oba) uses a static permittivity of 11.4 to 11.5 by axis. Of two sites it is on the one that is lowest at a charge of +2, by 0.19 eV in PBEsol. Its other charges were started only there, and on another site its levels may differ.", "The remaining notes are on the crystal's structure and ground state.", "The gap in r²SCAN+rVV10 is typically 20 to 30% too narrow, by our tests.", "With spin–orbit coupling a gap in r²SCAN+rVV10 is usually too narrow, so it needn't be nearer the real one than the gap without."], "caution": "Some of these results are doubtful; see the notes after them.", "structure": {"cell": {"a": 4.797, "c": 11.804}, "sites": [["Ba", "2d", "1/3", "2/3", 0.3227], ["Ca", "1a", 0, 0, 0], ["Te", "1b", 0, 0, 0.5], ["Te", "2d", "1/3", "2/3", 0.8551]], "relaxed_in": "r²SCAN+rVV10", "starting_structure": "a calculated one from the Open Quantum Materials Database"}, "values": {"host_band_gap_eV": 2.18, "stable_charges": [2, 1, 0], "further_charges_may_be_stable": true, "transition_levels": [{"charges": "+2/+1", "above_valence_band_eV": 1.22, "below_conduction_band_eV": 0.96}, {"charges": "+1/0", "above_valence_band_eV": 2.09, "below_conduction_band_eV": 0.09}]}, "ground_state": {"method": "r²SCAN+rVV10", "program": "our DFT code", "energy_above_hull_meV_per_atom": 24, "magnetic_order": "none"}, "notes_on_the_results": {"notes": ["VASP then ran HSE06 on three of the defect's structures and on the perfect cell, with the atoms held. Those are the states that were stable in r²SCAN or might become so, and the hybrid hasn't tested any other charge. The valence-band top is the perfect cell's highest level, moved by r²SCAN's step from its k-point to the true top, and the gap of 2.2 eV is HSE06's by our DFT code. These values leave out spin–orbit coupling, which narrows the ground state's gap by 0.24 eV.", "As the Fermi level rises through the gap, the defect's charge goes from +2 to +1, then 0. (+2/+1) lies 1.22 eV above the valence-band top and 0.96 eV below the conduction-band bottom. (+1/0) lies 2.09 eV above the valence-band top and 0.09 eV below the conduction-band bottom. No negative state was found to be stable in the gap.", "Counting from the valence-band top, the study from r²SCAN+rVV10's energies, in the same gap, has (+2/+1) at 1.09 eV; (+1/0) at 2.10 eV.", "At a charge of +2, its 3 nearest Ca (at first 3.26 Å away) move about 0.3 Å outwards, and its 3 nearest Ba (at first 3.47 Å away) move about 0.15 Å outwards. At a charge of +1, with one unpaired electron and 73% of the atoms' spin on three Ba and three Ca, its 3 nearest Ca (at first 3.26 Å away) move about 0.15 Å outwards, and its 3 nearest Ba (at first 3.47 Å away) move by under 0.05 Å on average. At a charge of 0, its 3 nearest Ca (at first 3.26 Å away) move by under 0.05 Å on average, and its 3 nearest Ba (at first 3.47 Å away) move about 0.05 Å inwards.", "No run was made at a negative charge, since the search stops where PBEsol shows no level of the defect's own for more electrons, so such a state isn't ruled out."]}, "run_times": {"this_property": ["Our DFT code, r²SCAN single point, 2 runs (6 atoms): 6 s (50 k-points) and 13 s (243 k-points) on 4 vCPUs (AMD EPYC).", "Our DFT code, r²SCAN single point with band energies, 2 runs (6 atoms, 50 k-points): 10 s (bands at 20 k-points) and 15 s (bands at 52 k-points) on 4 vCPUs (AMD EPYC).", "Our DFT code, HSE06 single point with band energies (6 atoms, 50 k-points, bands at 1 k-point): 29 s on 16 vCPUs (AMD EPYC).", "Our DFT code, r²SCAN single point with band energies (6 atoms, 72 k-points, bands at 4 k-points): 6 s on 4 vCPUs (AMD EPYC).", "Our DFT code, r²SCAN DFPT Γ-point phonons, permittivity and Born charges with their ground state (6 atoms, 72 k-points, further k-points of its own for the field's response): 21 s on 16 vCPUs (AMD EPYC).", "pydefect, finite-size charge corrections, 9 runs: 2 to 3 s each on 4 vCPUs, summing to 23 s.", "Its runs, timed or not, include those on the perfect crystal, and the semilocal search for the defect's structures."]}}